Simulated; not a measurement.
{"formula": "La6SnSb5", "space_group": "C2/m", "property": "orbital make-up of the electronic states", "method": {"name": "r²SCAN+rVV10, with Löwdin's projections of the states", "program": "our DFT code", "known_error": "In our tests on 61 crystals, our DFT code and VASP agreed within 0.05 eV on a centre and 1 point on a share nine times in ten, but another choice of orbitals often changes a share by 10 to 60% of itself, and typically moves a centre by 0.1 eV, or by 0.3 for an early metal's d and 0.7 for a metal's p."}, "notes": ["Our DFT code projects the states on free atoms' orbitals, made orthogonal by Löwdin's method, and our own script averages over energy, so counts and shares are approximate.", "A shell's centre is the mean energy of the middle 80% of its filled states, over all its element's atoms, and its marks are the means around their 10% and 90% points. Its count includes its share of the bonds, so a formally empty shell has one too.", "Energies are from the Fermi level, and states are counted down to −12 eV, or −17 for La 5d, Sn 5s, Sn 5p, Sb 5s and Sb 5p. A shell may have gaps between its marks, so its centre is a mean and needn't be a level. Weight in a distant band can pull a mark far out, and the centre too.", "Densities of states are of both spins, and are converged to about 5%, except beside narrow peaks and in dips. Those at the Fermi level are averaged over about 0.1 eV, so beside a steep edge they take in its tail.", "The rest of the states lies in shells that aren't named, such as most elements' outer s, or in no orbital, as between the atoms. Most metals' empty p shells aren't projected on, so their neighbours' counts and shares take in part of that weight.", "The d shell of La is wide enough to take in part of the neighbours' states, so its weight in the filled states and at the Fermi level can be too high.", "The f shell of La is empty in the free atom, so its count is mixed in from other states, and its weight in the filled states and at the Fermi level depends much on the projection.", "These states are calculated without spin–orbit coupling, which would split Sb 5p and Sn 5p."], "values": {"filled_shells": {"La 5d": {"electrons_per_atom": 2.0, "centre_eV": null, "lower_mark_eV": null, "upper_mark_eV": -0.4}, "La 4f": {"electrons_per_atom": 0.1, "centre_eV": -0.94, "lower_mark_eV": -3.7, "upper_mark_eV": -0.1}, "Sn 5s": {"electrons_per_atom": 1.4, "centre_eV": -6.22, "lower_mark_eV": -6.3, "upper_mark_eV": -5.7}, "Sn 5p": {"electrons_per_atom": 3.0, "centre_eV": -0.68, "lower_mark_eV": -3.9, "upper_mark_eV": -0.1}, "Sb 5s": {"electrons_per_atom": 1.5, "centre_eV": -8.3, "lower_mark_eV": -8.6, "upper_mark_eV": -8.0}, "Sb 5p": {"electrons_per_atom": 3.8, "centre_eV": -1.51, "lower_mark_eV": -3.0, "upper_mark_eV": -0.7}}, "states_at_the_fermi_level_per_eV_per_atom": 0.53, "mean_states_per_eV_per_atom_in_ranges_from_the_fermi_level": {"−1.5 to 0 eV": 1.26, "−0.3 to 0 eV": 0.81, "0 to 0.3 eV": 0.25, "0 to 1.5 eV": 0.27}, "shares_at_the_fermi_level_percent": {"Sn 5p": 31, "La 5d": 30, "Sb 5p": 28, "La 4f": 8, "the rest": 3}, "states_at_the_fermi_level_per_eV_per_atom_of_its_element": {"La 5d": 0.31, "La 4f": 0.089, "Sn 5s": 0.002, "Sn 5p": 1.96, "Sb 5s": 0.003, "Sb 5p": 0.35}}, "structure": {"cell": {"a": 8.011, "b": 13.866, "c": 7.991, "beta": 109.6}, "sites": [["La", "4i", 0.2517, 0, 0.7491], ["La", "8j", 0.2491, 0.3323, 0.7501], ["Sn", "2a", 0, 0, 0], ["Sb", "2d", 0, 0.5, 0.5], ["Sb", "4g", 0, 0.3335, 0], ["Sb", "4h", 0, 0.1671, 0.5]], "relaxed_in": "r²SCAN+rVV10", "starting_structure": "a calculated one from the Alexandria database"}, "ground_state": {"method": "r²SCAN+rVV10", "program": "our DFT code", "energy_above_hull_meV_per_atom": 55, "magnetic_order": "none"}, "notes_on_the_results": {"notes": ["Part of La 5d lies far down, among the s bands, which pull its lower mark down to −6.7 eV, and can pull its centre too, which comes out at −1.71 eV, so neither is given as a value.", "Within 1.5 eV of the Fermi level the density of states, per eV and atom and averaged over about 0.1 eV, is highest (2.71) at −1.40 eV. It stays above half of that from −1.58 to −0.98 eV, which reaches beyond those 1.5 eV. Within 1.5 eV of the Fermi level it is lowest (0.11) at +0.45 eV."]}, "run_times": {"this_property": ["Our DFT code, r²SCAN+rVV10 single point with density of states (12 atoms, 180 k-points, 900-point k-mesh for the density of states): 99 s on 16 vCPUs (AMD EPYC)."]}}